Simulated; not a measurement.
{"formula": "Ni3Sn4", "space_group": "C2/m", "property": "shifts of the vibrations at Γ with pressure", "method": {"name": "harmonic modes at Γ, from force constants by perturbation theory in r²SCAN, in cells with 2% less and more volume, with the shape and atoms relaxed", "program": "The DFT code, with our own scripts for the modes and their slopes", "known_error": "In our only test on a metal, Sb, the slope was nearly twice the measured one, while in 14 insulators without moments, half of 62 measured slopes, all under 10 cm⁻¹ per GPa, were met within 0.4."}, "notes": ["A Grüneisen parameter is −d ln ν/d ln V, and a slope is that times the frequency over the bulk modulus, both at zero pressure and 0 K.", "In our tests, two codes' Grüneisen parameters differed by up to 0.15 for lines above 170 cm⁻¹, and mostly by up to 0.4 for those from 90 to 150, and none under 90 was compared. For a line near 90 cm⁻¹ that pressure softens fast, they were −5.9 and −4.4.", "The cell's angles change too, so the axes' changes needn't add up to the volume's.", "The k-points can move a metal's low modes far: in our tests a denser mesh raised one by half in one metal, and made a large imaginary one real in another.", "The values leave out spin–orbit coupling.", "The remaining notes are on the crystal's structure and ground state.", "r²SCAN puts grey tin, the reference for Sn, about 0.1 eV per atom too far below white tin, the metal (against the real difference in Mehl et al., arXiv:2010.07168). So a metal's formation energy can be about 0.1 eV too high for each Sn atom, as our fit to measured intermetallics also finds, with a wide scatter. That changes its energy above the hull only where elemental Sn is a competing phase."], "caution": "Some of these results are doubtful; see the notes after them.", "values": {"highest_mode_slope_cm-1_per_GPa": 4.2, "highest_mode_gruneisen_parameter": 1.95, "least_gruneisen_parameter_of_modes_from_50_cm-1": 1.4, "modes": [{"frequency_cm-1": 97, "symmetry": "Bu", "allowed_in": "infrared", "gruneisen_parameter": 1.4, "slope_cm-1_per_GPa": 1.2, "kinetic_energy_and_motion": "Sn 81%, Ni 19%"}, {"frequency_cm-1": 109, "symmetry": "Ag", "allowed_in": "Raman", "gruneisen_parameter": 2.5, "slope_cm-1_per_GPa": 2.4, "kinetic_energy_and_motion": "Sn 66%, Ni 34%"}, {"frequency_cm-1": 118, "symmetry": "Bg", "allowed_in": "Raman", "gruneisen_parameter": 2.1, "slope_cm-1_per_GPa": 2.3, "kinetic_energy_and_motion": "Sn 96%"}, {"frequency_cm-1": 125, "symmetry": "Ag", "allowed_in": "Raman", "gruneisen_parameter": 1.9, "slope_cm-1_per_GPa": 2.1, "kinetic_energy_and_motion": "Sn 88%"}, {"frequency_cm-1": 140, "symmetry": "Ag", "allowed_in": "Raman", "gruneisen_parameter": 2.2, "slope_cm-1_per_GPa": 2.8, "kinetic_energy_and_motion": "Sn 55%, Ni 45%"}, {"frequency_cm-1": 155, "symmetry": "Ag", "allowed_in": "Raman", "gruneisen_parameter": 2.1, "slope_cm-1_per_GPa": 2.9, "kinetic_energy_and_motion": "Sn 67%, Ni 33%"}, {"frequency_cm-1": 165, "symmetry": "Ag", "allowed_in": "Raman", "gruneisen_parameter": 1.9, "slope_cm-1_per_GPa": 2.9, "kinetic_energy_and_motion": "Sn 97%"}, {"frequency_cm-1": 211, "symmetry": "Bg", "allowed_in": "Raman", "gruneisen_parameter": 2.21, "slope_cm-1_per_GPa": 4.2, "kinetic_energy_and_motion": "Ni 83%, Sn 17%"}, {"frequency_cm-1": 212, "symmetry": "Ag", "allowed_in": "Raman", "gruneisen_parameter": 2.24, "slope_cm-1_per_GPa": 4.3, "kinetic_energy_and_motion": "Ni 73%, Sn 27%"}, {"frequency_cm-1": 242, "symmetry": "Bu", "allowed_in": "infrared", "gruneisen_parameter": 1.95, "slope_cm-1_per_GPa": 4.2, "kinetic_energy_and_motion": "Ni 69%, Sn 31%"}], "other_modes_as_cm-1_and_gruneisen_parameter": [[102, 1.7], [111, 1.6], [111, 1.4], [153, 2.5], [165, 2.3], [187, 2.67], [194, 2.05], [205, 2.4]], "bulk_modulus_GPa": 111, "percent_change_of_axes_for_1_percent_of_volume": {"a": 0.35, "b": 0.32, "c": 0.29}}, "structure": {"cell": {"a": 12.183, "b": 4.059, "c": 5.2, "beta": 105.06}, "sites": [["Ni", "2a", 0, 0, 0], ["Ni", "4i", 0.2154, 0, 0.3364], ["Sn", "4i", 0.1722, 0, 0.8128], ["Sn", "4i", 0.4274, 0, 0.6864]], "relaxed_in": "r²SCAN", "starting_structure": "a measured one from the Crystallography Open Database"}, "ground_state": {"method": "r²SCAN", "program": "dft", "energy_above_hull_meV_per_atom": 7, "magnetic_order": "none"}, "notes_on_the_results": {"notes": ["If it's really a metal, free electrons largely hide the infrared lines.", "A separate calculation of its harmonic spectrum, by frozen waves, found no imaginary mode at its own wavevectors."]}, "run_times": {"this_property": ["r²SCAN relaxation in a fixed cell, 7 runs (7 atoms, 768 k-points): from 26 s (3 steps) to 2.0 min (5 steps) on 16 vCPUs, summing to 6.3 min.", "r²SCAN DFPT Γ-point phonons with their ground state, 3 runs (7 atoms, 768 k-points): 12 to 16 min each on 16 vCPUs (AMD EPYC), summing to 41 min.", "Together these used 13 vCPU-hours."]}}